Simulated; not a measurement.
{"formula": "ZnSnF4", "space_group": "C2/c", "property": "refractive index and optical absorption", "method": {"name": "r²SCAN by independent particles, moved to HSE06's gap, without excitons, local fields, phonons or spin–orbit coupling", "program": "dft", "known_error": "In our tests on 54 crystals with direct gaps over 1.2 eV, it missed the refractive index measured below the gap by 3% on average, while Abbe numbers were about a quarter too high, and absorption near the edge was often only half the measured."}, "notes": ["The onsets rest on HSE06's gap, which is too narrow in such halides, and leave out excitons, which lower a real edge and so take back part of that error. In our tests on five, that gap lay from 1.5 eV under the measured edge of absorption to 0.3 above it.", "Coordinates of k are in the reciprocal axes of the conventional cell.", "The remaining notes are on the crystal's structure and ground state.", "The gap of a halide in r²SCAN is typically 25 to 35% too narrow, by our tests."], "caution": "The crystal's structure or ground state is in some doubt; see the notes after the results.", "structure": {"cell": {"a": 7.221, "b": 11.169, "c": 5.099, "beta": 124.83}, "sites": [["Zn", "4e", 0, 0.0795, 0.25], ["Sn", "4e", 0, 0.6459, 0.25], ["F", "8f", 0.1425, 0.2108, 0.1378], ["F", "8f", 0.2056, 0.0409, 0.7122]], "relaxed_in": "r²SCAN", "starting_structure": "a calculated one from the Alexandria database"}, "values": {"refractive_index_at_long_wavelengths": 1.75, "electronic_permittivity": 3.07, "refractive_index_at_589_nm": 1.79, "refractive_index_at_589_nm_by_polarisation": {"along b": 1.78, "nearly perpendicular to the bc plane": 1.79, "at 9° from c": 1.8}, "birefringence_at_long_wavelengths": 0.014, "birefringence_at_589_nm": 0.013, "abbe_number": 26, "onset_of_direct_absorption_at_1_per_μm_eV": 4.51, "onset_above_band_gap_eV": 0.33, "onset_of_direct_absorption_at_10_per_μm_eV": 5.19, "direct_absorption_at_589_nm_per_μm": 0, "efficiency_of_an_ideal_solar_cell_0.5_μm_thick_by_direct_absorption_percent": 0.0}, "ground_state": {"method": "r²SCAN", "program": "dft", "energy_above_hull_meV_per_atom": 64, "magnetic_order": "none"}, "notes_on_the_results": {"notes": ["Every transition is moved up by 0.84 eV, which makes the least direct gap 4.51 eV, as in HSE06. The band gap in HSE06 is 4.19 eV, and without phonons nothing is absorbed between the two.", "The transition across r²SCAN's least direct gap, at a point near k = (0.51, 0.13, −0.52), is weak: its Kane energy 2|p|²/m is 0.29 eV, as a mean over polarisations. The first transition at that point whose mean Kane energy is 1 eV or more lies 0.79 eV higher.", "Some polarisation reaches 1 per μm at 4.51 eV, and at 5.07 eV all of them do, a spread of 0.55 eV. The first polarisation lies along b and the last at 6° from a, 90° apart.", "Up to 12 eV, the mean ε₂, smoothed by 0.1 eV, has peaks of 4.8 at 5.8 eV and 2.9 at 7.0 eV.", "The remaining notes are on the crystal's structure and ground state.", "Another structure of this formula, one from Alexandria in space group P-1, lies 44 meV per atom below the crystal."]}, "run_times": {"this_property": ["HSE06 single point with band energies (12 atoms, 36 k-points, bands at 5 k-points): 10 s on 16 vCPUs (AMD EPYC).", "r²SCAN single point with independent-particle optics (12 atoms, 90 k-points, 91 bands, k·p interpolation between the k-points): 48 s on 4 vCPUs (Intel Xeon).", "r²SCAN single point with independent-particle optics (12 atoms, 90 k-points, 1 k-point for the optics, 22 empty bands): 22 s on 4 vCPUs (Intel Xeon).", "Together these used 7.3 vCPU-minutes."]}}